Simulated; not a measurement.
{"fragment": "N(CH3)2", "formula": "C2H6N", "covered_by": "Si*, 24 in the cell, or 17.6 a nm²", "face": "C54-TiSi₂(111)", "about": "Part of a network of reactions for the thermal atomic layer deposition of TiSi2 on itself. The slab was cut from the crystal at rev-vdW-DF2's lattice (a = 4.805, b = 8.267, c = 8.541 Å), and is 6.9 Å thick, with its lowest 42% of atoms held and Si outermost. In rev-vdW-DF2 it had the lowest surface energy of 26 endings of 9 low-index faces that aren't polar, each in its smallest cell, at chemical potentials midway between those of the film's equilibria with its two neighbouring solids. In rev-vdW-DF2's tests of this slab with Cl, CO and an adatom, a finer k-mesh than the energies' moved an energy of adsorption by up to 0.01 eV (1.1%), a wider cell (where the site was the same) by 0.006 eV (0.5%), and more held layers by 0.04 eV (3.5%), where the percentages are of those energies' mean size. The film is taken to be this form of the crystal, though it may grow in another, or be amorphous.", "method": "Plane-wave PAW DFT in our DFT code. rev-vdW-DF2 made the structures and vibrations, from starts that learned potentials proposed, and r²SCAN+rVV10, optB88-vdW and RPBE are single points on those structures. optB88-vdW is close kin to rev-vdW-DF2, so their agreement shows little. RPBE has no dispersion, so it binds large fragments too weakly, to the slab and to each other. A star marks what is adsorbed. Energies are electronic, with no zero-point energy unless they say so. PET-MAD ran with D3 dispersion. The slab is Ti24Si48, with its lowest 30 atoms held, in a cell of 1.36 nm² by 27.5 Å, with a dipole correction. Its k-mesh is 2×2 shifted for structures and 3×3 for energies, which are extrapolated from a Gaussian smearing of 0.2 eV. Each energy had a search for lower electronic states. rev-vdW-DF2's also tested for a magnet, and the other methods have spin only where it found one. In a bond or a structure the slab's atoms are marked (s) and the layer's (l), and z is from the slab's highest atom under the layer alone. Atoms count as bonded within 1.22 times the sum of their covalent radii plus 0.1 Å, and hollows of different stacking aren't told apart. Wavenumbers are with the slab held still, so by the reduced mass the stretch of a bond to one of its atoms is too low, by up to about half where that atom is much the lighter. The layer is held still too, so the stretch of a heavy atom's bond to one of its light atoms can be several times too low. The layer serves as the surface. Its atoms stay near their places in the lowest arrangement found in which all touch the slab, and none of the slab's moves by over about 1.8 Å. Each energy is taken against that layer alone. Whatever the equation names is added to the whole layer. Whether such a layer would form, or last at a process's temperature, isn't tested here.", "the_layer_alone_in_rev-vdW-DF2": {"copies_by_their_bonds": {"Si to 1 Si": 9, "Si to 2 Si and 1 Ti": 6, "Si to 4 Si and 2 Ti": 3, "Si to 3 Si and 2 Ti": 2, "Si to 2 Si": 1, "Si to 2 Si and 2 Ti": 1, "Si to 3 Si and 1 Ti": 1, "Si to 1 Si and 1 Ti": 1}, "contacts_of_bonding_length_between_copies": {"Si–Si": 41}, "it_rebuilds_the_face": "It moves atoms of the slab by up to about 1.1 Å."}, "known_errors": ["Against 9 binding energies of H, O and small molecules on Ru, Rh and Ir, derived from measurements, the mean absolute error was 0.33 eV (29% of the mean size) in rev-vdW-DF2, 0.49 (43%) in r²SCAN+rVV10, 0.33 (29%) in optB88-vdW and 0.29 (25%) in RPBE. In rev-vdW-DF2, all of them were too strong. RPBE's error is mostly that of NH₃ and two alkanes, which it binds too weakly or not at all. In rev-vdW-DF2, 7 differences between them of over 0.2 eV (0.61 on average) were 25% off, and 100% had the right sign. So rev-vdW-DF2 missed our pass mark (0.2 eV and 25%, with differences under 50% off and 85% right in sign). Trends between faces are barely tested. No measured case had a halogen, a precursor or a large ligand, or was on Mo or a compound.", "That check is of clean faces. Among spectators only two values were checked, water's binding among O on Ru and CO's barrier to burning among O on Rh (with 0.44 of a layer, against the measured 0.5), and the mean absolute error was 0.18 eV (20% of the mean size) in rev-vdW-DF2, 0.33 (37%) in r²SCAN+rVV10, 0.18 (21%) in optB88-vdW and 0.27 (30%) in RPBE. These are too few for a pass.", "A lower arrangement may exist. A fragment that is no step's reactant has seldom had such a start.", "Of 161 random states and tops on covered faces, a search twice as long from another seed found one lower by over 0.1 eV for 29 (18%), by 1.12 eV at most, and only a higher one for 25. It found one for 1 of the 2 that had none.", "In 14 random cases with no spin in the narrower cells, VASP's r²SCAN+rVV10 gave the saddles' heights over their two ends within 0.008 eV of this program's on average (1.0% of their mean size), and 0.04 eV at worst."], "search": "The learned potential PET-MAD relaxed 112 starts, and then 64 changes to the lowest. Another learned potential relaxed the lowest again, with more starts. DFT relaxed 3 of the proposed structures.", "reaction": "2 CH4(g) + NH3(g) → N(CH3)2* + 2.5 H2(g)", "its_energy_eV": {"covered": {"rev-vdW-DF2": 0.61, "r²SCAN+rVV10": 0.81, "optB88-vdW": 0.38, "RPBE": 1.68, "range": "1.30 eV, 149% of their mean size (0.43 eV without RPBE)", "signs": "agree"}, "clean": {"rev-vdW-DF2": 0.96, "r²SCAN+rVV10": 1.14, "optB88-vdW": 0.92, "RPBE": 2.11}}, "rise_from_the_clean_face_eV": {"rev-vdW-DF2": -0.35, "r²SCAN+rVV10": -0.33, "optB88-vdW": -0.54, "RPBE": -0.43, "range": "0.21 eV, 51% of their mean size (0.21 eV without RPBE)", "signs": "agree"}, "in_rev-vdW-DF2": {"bonded": "N to 1 Si", "bonded_on_the_clean_face": "N to 1 Si and 1 Ti", "bonds_to_the_slab_Å": {"N5–Si(l)": [1.73]}, "own_bonds_Å": {"C1–H2": 1.1, "C1–H3": 1.11, "C1–H4": 1.1, "C1–N5": 1.46, "N5–C6": 1.46, "C6–H7": 1.1, "C6–H8": 1.1, "C6–H9": 1.11}, "bader_charge_e": -0.74, "bader_charges_e": {"C1": 0.34, "H2": 0.0, "H3": -0.0, "H4": 0.01, "N5": -1.44, "C6": 0.34, "H7": 0.01, "H8": 0.0, "H9": -0.0}, "work_function_eV": {"the_layer_alone": 4.53, "with_it": 4.3}, "structure_Å": "C1 0.00 0.00 4.31; H2 -0.96 0.18 4.82; H3 0.69 -0.48 5.03; H4 -0.18 -0.71 3.49; N5 0.54 1.25 3.79; C6 0.78 2.24 4.82; H7 1.17 3.17 4.39; H8 -0.16 2.48 5.35; H9 1.51 1.88 5.58; Si(l) 1.28 1.40 2.23"}, "doubts": ["Some of these results are doubtful; see the notes after them."], "notes_on_the_results": {"doubts": ["N(CH3)2* moves an atom of the slab or the layer by 1.27 Å, so it doesn't simply lie on the face as that was cut."]}, "run_times": ["a search for a fragment's layers with the learned potential PET-MAD (102 atoms): 2,171 s on 16 vCPUs (AMD EPYC).", "anneals by molecular dynamics, and relaxations with a learned potential, and not DFT (96 atoms): 147 s on one shared H100.", "relaxations with a learned potential, and not DFT, 2 runs (96 to 105 atoms): 1 to 17 s each on one shared H100.", "rev-vdW-DF2 relaxation of a slab in our DFT code, 8 runs (96 to 105 atoms): 87 to 516 s each on 16 vCPUs (AMD EPYC, Intel Xeon).", "rev-vdW-DF2 single point on a slab in our DFT code, with a search for lower electronic states, 4 runs (96 to 105 atoms): 18 to 818 s each on 16 vCPUs (AMD EPYC, Intel Xeon).", "a search for a fragment's poses with the learned potential PET-MAD (105 atoms): 705 s on 16 vCPUs (Intel Xeon).", "r²SCAN+rVV10 single point on a slab in our DFT code, with a search for lower electronic states, 2 runs (96 to 105 atoms): 216 to 220 s each on 16 vCPUs (AMD EPYC, Intel Xeon).", "optB88-vdW single point on a slab in our DFT code, with a search for lower electronic states, 2 runs (96 to 105 atoms): 45 to 100 s each on 16 vCPUs (AMD EPYC, Intel Xeon).", "RPBE single point on a slab in our DFT code, with a search for lower electronic states, 2 runs (96 to 105 atoms): 33 to 98 s each on 16 vCPUs (AMD EPYC, Intel Xeon).", "rev-vdW-DF2 force constants of an adsorbate by finite differences in our DFT code, 2 runs (105 atoms): 453 to 749 s each on 16 vCPUs (AMD EPYC, Intel Xeon)."]}